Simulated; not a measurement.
{"title": "SiH₄(g) + H* → SiH₃* + H₂(g), at a surface Si atom on H-covered Si(001)-2×1, with one P atom just under the site", "sort": "exchange with a surface group", "process": "epitaxy on Si from the vapour, or its doping, pretreatment or contamination", "equation": "SiH₄(g) + H* → SiH₃* + H₂(g)", "surface": "H-covered Si(001)-2×1, with one P atom just under the site: rows of dimers, eight to a cell. Each dangling bond bears H. The site is a surface Si atom. In the equation, * marks a group on the surface.", "molecules": ["silane"], "series": [{"series": "exchange with a surface group, as a guest atom changes (reaction: SiH₄(g) + H* → SiH₃* + H₂(g); crystal: Si; face: (001)-2×1; cover of the other sites: H; at a surface Si atom)", "what_changes": "a guest atom", "here": "with one P atom just under the site"}, {"series": "exchange with a surface group, as the reaction changes (crystal: Si; face: (001)-2×1; cover of the other sites: H; a guest atom: with one P atom just under the site; at a surface Si atom)", "what_changes": "the reaction", "here": "SiH₄(g) + H* → SiH₃* + H₂(g)"}], "method": {"slab": "The slab has 7 atomic layers, and was built at the bulk's r²SCAN+rVV10 lattice constants. Its lowest two layers are held, as is the underside's ending of H. The top's reconstruction and cover were chosen, and weren't tested against others. For this record DFT relaxed all but the 64 held atoms of the slab's 160 (Si₁₁₁PH₄₈), in a periodic cell of 15.37 by 15.37 Å at 90° (2.36 nm²) that is 27.5 Å high.", "dft": "Plane-wave PAW DFT in our DFT code, with a cutoff of 510 eV (around which the plane waves fade out), the single k-point (0.25, 0.25), Gaussian smearing of 0.02 eV and a dipole correction. Each gas is one molecule in a box, at the same cutoff. Structures were converged on r²SCAN+rVV10's own forces, to 0.03 eV/Å unless a doubt says otherwise, by our optimiser, in which a learned potential only chooses the next point. Each energy is then a single point with a search for lower electronic states, magnetic ones included. The values in HSE06-D3(BJ), rev-vdW-DF2 and RPBE are such single points on r²SCAN+rVV10's structures, and not those methods' own minima or saddles. RPBE has no dispersion term, so can put a state that dispersion binds, as it does a large adsorbed molecule, far too high.", "search": "Paths were searched with the potential PET-MAD (PET-MAD-S 1.6, learned from r²SCAN without spin), with D3(BJ) added. From 2 choices of reacting atoms it relaxed 112 poses with the bonds half made, tried to climb from 22 of them to saddles, and drove the bonds from 10 other starts, and found 6 paths, repeats included. The choices were of these sorts: the two bonds swap partners; the molecule's Si atom gives one of its own H atoms to the leaving group, and takes the surface's. 3 of the lowest paths were then tried in DFT. The record gives one that runs downhill from the gas if there is one, and otherwise the lowest, preferring those without side reactions. Each saddle has a negative curvature in DFT, and was followed down on both sides. A lower path, or another reaction altogether, may exist. Any barrier between the gas and the path's start wasn't searched for in DFT.", "zero_point_terms": "They are harmonic, from the vibrations of 11 atoms at and around the reacting bonds, with all the others held. Each is for r²SCAN+rVV10's own states, and needn't suit a method whose value is between others."}, "known_errors": ["This sort of step hasn't been checked against measurements. Where 17 of our saddles' energies from the gas were set against experiments, mostly for small molecules on silicon and metals, r²SCAN+rVV10 was off by 0.38 eV on average (70% of their mean size), and too low in 16. On the same structures the error was 0.30 eV (55%) in rev-vdW-DF2, 0.28 eV (51%) in RPBE.", "In 94 random steps of this kind, a second search with two to four times the tries found a path more than 0.1 eV lower, or one with no barrier, in 6, where barriers averaged 1.0 eV. Six slower ones hadn't ended, and neither search can find a mechanism that wasn't among its routes.", "On our structures, mostly of non-metals, VASP's single points repeated 133 of r²SCAN+rVV10's barriers to 0.008 eV on average (1% of their mean size), and 159 reaction energies to 0.012 eV (1%). A finer k-mesh moved such values by under 0.01 eV on average (under 1%), and by 0.17 eV at most.", "Energies are electronic ones, extrapolated to no smearing, with no zero-point, thermal or entropy terms and no spin–orbit coupling. They hold for this slab and coverage, and the slab's size wasn't varied for this case."], "reacting_bonds": {"site_and_mechanism": "the molecule's Si atom gives one of its own H atoms to the leaving group, and takes the surface's", "bonds_to_form": ["Si161–Si11", "Si161–H159", "H163–H162"], "bonds_to_break": ["Si161–H162", "Si161–H163", "Si11–H159"]}, "outcome": "One saddle was found on the path.", "values": [{"quantity": "barrier", "definition": "The energy of the saddle less that of the adsorbed complex. The path itself starts 0.06 eV above the latter, and no barrier between those two was calculated.", "eV": {"r²SCAN+rVV10": 2.42, "HSE06-D3(BJ)": 2.5, "rev-vdW-DF2": 2.31, "RPBE": 2.18}, "agreement": "The slab's 3 methods with dispersion span 0.19 eV, or 8% of r²SCAN+rVV10's value.", "zero_point_term_to_add_eV": {"r²SCAN+rVV10": -0.13}}, {"quantity": "saddle's energy from the gas", "definition": "The energy of the saddle less that of the reactants apart. It's negative where the saddle lies below the gas's level.", "eV": {"r²SCAN+rVV10": 2.23, "HSE06-D3(BJ)": 2.2, "rev-vdW-DF2": 2.11, "RPBE": 2.35}, "agreement": "The slab's 3 methods with dispersion agree on the sign, and span 0.12 eV, or 5% of r²SCAN+rVV10's value. RPBE, without dispersion, has the same sign as r²SCAN+rVV10.", "zero_point_term_to_add_eV": {"r²SCAN+rVV10": -0.09}}, {"quantity": "reverse barrier", "definition": "The energy of the saddle less that of the path's end.", "eV": {"r²SCAN+rVV10": 2.4, "HSE06-D3(BJ)": 2.5, "rev-vdW-DF2": 2.34, "RPBE": 2.28}, "agreement": "The slab's 3 methods with dispersion span 0.16 eV, or 7% of r²SCAN+rVV10's value.", "zero_point_term_to_add_eV": {"r²SCAN+rVV10": -0.02}}, {"quantity": "largest rise", "definition": "Each method's own largest rise from one state to a later one, between the reactants and the products, among the states that it calculated. In r²SCAN+rVV10 it's from the adsorbed complex to the saddle.", "eV": {"r²SCAN+rVV10": 2.42, "HSE06-D3(BJ)": 2.5, "rev-vdW-DF2": 2.31, "RPBE": 2.35}, "agreement": "The slab's 3 methods with dispersion span 0.19 eV, or 8% of r²SCAN+rVV10's value.", "zero_point_term_to_add_eV": {"r²SCAN+rVV10": -0.13}}, {"quantity": "adsorption energy", "definition": "The energy of the adsorbed complex less that of the reactants apart. It's negative where the gas binds, before it reacts. Only places near the reacting sites were searched.", "eV": {"r²SCAN+rVV10": -0.19, "HSE06-D3(BJ)": -0.3, "rev-vdW-DF2": -0.2, "RPBE": 0.18}, "agreement": "The slab's 3 methods with dispersion agree on the sign, and span 0.11 eV, or 58% of r²SCAN+rVV10's value. RPBE, without dispersion, has the opposite sign to r²SCAN+rVV10.", "zero_point_term_to_add_eV": {"r²SCAN+rVV10": 0.04}}, {"quantity": "reaction energy", "definition": "The energy of the products apart less that of the reactants apart. It's negative where the step releases energy. The surface after was relaxed from this path's end, and may not be in its lowest form.", "eV": {"r²SCAN+rVV10": -0.15, "HSE06-D3(BJ)": -0.26, "rev-vdW-DF2": -0.2, "RPBE": 0.07}, "agreement": "The slab's 3 methods with dispersion agree on the sign, and span 0.11 eV, or 73% of r²SCAN+rVV10's value. RPBE, without dispersion, has the opposite sign to r²SCAN+rVV10.", "zero_point_term_to_add_eV": {"r²SCAN+rVV10": -0.1}}, {"quantity": "reaction energy before anything leaves", "definition": "The energy of the path's end less that of the reactants apart.", "eV": {"r²SCAN+rVV10": -0.17, "HSE06-D3(BJ)": -0.3, "rev-vdW-DF2": -0.23, "RPBE": 0.08}, "agreement": "The slab's 3 methods with dispersion agree on the sign, and span 0.13 eV, or 76% of r²SCAN+rVV10's value. RPBE, without dispersion, has the opposite sign to r²SCAN+rVV10.", "zero_point_term_to_add_eV": {"r²SCAN+rVV10": -0.07}}, {"quantity": "desorption energy of what leaves", "definition": "The energy of the products apart less that of the path's end. It includes the surface's relaxation afterwards, and no barrier to it was searched for.", "eV": {"r²SCAN+rVV10": 0.02, "HSE06-D3(BJ)": 0.04, "rev-vdW-DF2": 0.03, "RPBE": 0.0}, "agreement": "The slab's 3 methods with dispersion agree on the sign, and span 0.02 eV.", "zero_point_term_to_add_eV": {"r²SCAN+rVV10": -0.03}}], "rate_constants": {"about": "log₁₀ of rates in s⁻¹ over one saddle at one site, by harmonic transition-state theory. Each takes its method's energies, and r²SCAN+rVV10's quantum vibrations of the atoms that the zero-point terms cover, with those under 50 cm⁻¹ raised to that. The spread is that of the methods with dispersion. It isn't the whole error, since tunnelling, other paths, anharmonic motion and the other atoms' entropy are left out. None is given where a barrier is too low for the theory, or from a molecule that the method binds by under 3kT. They haven't been checked against measurements, and aren't rates of growth or etching.", "tables": [{"of": "From the gas over the saddle. It's for a free site and an ideal gas at 1 Torr, and holds while adsorbed molecules mostly desorb again. None is given where they would mostly fill the site.", "rates": [{"celsius": 400, "log10_per_second": {"r²SCAN+rVV10": -11.0, "HSE06-D3(BJ)": -10.7, "rev-vdW-DF2": -10.1, "RPBE": -11.9}, "spread_in_decades": 0.9}, {"celsius": 600, "log10_per_second": {"r²SCAN+rVV10": -7.0, "HSE06-D3(BJ)": -6.9, "rev-vdW-DF2": -6.3, "RPBE": -7.8}, "spread_in_decades": 0.7}, {"celsius": 800, "log10_per_second": {"r²SCAN+rVV10": -4.5, "HSE06-D3(BJ)": -4.4, "rev-vdW-DF2": -4.0, "RPBE": -5.1}, "spread_in_decades": 0.5}, {"celsius": 1000, "log10_per_second": {"r²SCAN+rVV10": -2.8, "HSE06-D3(BJ)": -2.6, "rev-vdW-DF2": -2.3, "RPBE": -3.3}, "spread_in_decades": 0.5}]}, {"of": "From the adsorbed complex over the saddle. The molecule can desorb instead, so this doesn't rank gases by how readily they react.", "rates": [{"celsius": 400, "log10_per_second": {"r²SCAN+rVV10": null, "HSE06-D3(BJ)": -3.8, "rev-vdW-DF2": null, "RPBE": null}}, {"celsius": 600, "log10_per_second": {"r²SCAN+rVV10": null, "HSE06-D3(BJ)": 0.4, "rev-vdW-DF2": null, "RPBE": null}}]}]}, "notes": ["HSE06-D3(BJ)'s values are less sure, since the program warned of the surface before the step, the saddle, the path's end, the adsorbed complex and the surface after the step (gap may close)."], "states": {"about": "All of these are r²SCAN+rVV10's, unless a key names another method. An atom's number is its place in the cell, and a bonded neighbour is any atom within about 1.3 times the sum of the covalent radii, which at a saddle can be a mere contact. Energies count from the surface before the step, with any arriving gas far away. An imaginary wavenumber is from DFT's curvature along a direction that the optimiser's model gave, so its size is a lower limit. Stiff vibrations are the harmonic ones above 1300 cm⁻¹, of the atoms around the reacting bonds alone. Bader's charges are left out where their basins were doubtful, and on a slab with covalent bonds between like atoms, where their signs can mislead. Löwdin's are on another scale, and are too positive by the electrons that their orbitals miss, as their mean shows. Atoms' moments are Hirshfeld's. A slab's gap and edges are those of the whole thin slab at its k-points, surface states and underside included, so they aren't the material's own. Those points omit Γ, so they can overstate even the slab's gap, and serve only to compare states. Where a molecule has no bound empty level, its LUMO is a state of its box. The dipole is the whole cell's, and is positive where its positive end is on top.", "in_order": [{"state": "the surface before the step", "is": "a minimum", "lengths_Å": {"Si11–H159": 1.49}, "stiff_vibrations_per_cm": [2154, 2163], "bonded_neighbours_Å": {"Si11": "H159 1.49, P23 2.32, Si27 2.33, Si12 2.39", "H159": "Si11 1.49"}, "loewdin_charges_e": {"Si11": 0.22, "H159": -0.05, "mean of all atoms": 0.04}, "moments_muB": {"cell": 1.0}, "gap_eV": {"r²SCAN+rVV10": 0.14, "HSE06-D3(BJ)": 0.3}, "band_edges_from_the_vacuum_eV": {"r²SCAN+rVV10": {"highest_filled": -3.57, "lowest_empty": -3.43}, "HSE06-D3(BJ)": {"highest_filled": -3.53, "lowest_empty": -3.23}}, "dipole_e_Å": 0.26}, {"state": "the arriving gas", "is": "a molecule of SiH₄", "lengths_Å": {"H163–H162": 2.42, "Si161–H162": 1.48, "Si161–H163": 1.48}, "stiff_vibrations_per_cm": [2237, 2242, 2243, 2244], "bonded_neighbours_Å": {"Si161": "H164 1.48, H163 1.48, H162 1.48, H165 1.48", "H162": "Si161 1.48", "H163": "Si161 1.48"}, "loewdin_charges_e": {"Si161": 0.56, "H162": -0.08, "H163": -0.08, "mean of all atoms": 0.05}, "homo_lumo_gap_eV": {"r²SCAN+rVV10": 8.81, "HSE06-D3(BJ)": 9.0}}, {"state": "the adsorbed complex", "is": "a minimum off the path, the lowest that was found with the gas whole, which may lie at another site", "energy_eV": -0.19, "lengths_Å": {"H163–H162": 2.42, "Si161–H162": 1.48, "Si161–H163": 1.48, "Si161–H157": 2.92, "Si161–Si15": 4.08}, "stiff_vibrations_per_cm": [2154, 2165, 2216, 2232, 2235, 2243], "bonded_neighbours_Å": {"Si15": "H157 1.49, Si27 2.35, Si31 2.35, Si16 2.40", "H157": "Si15 1.49", "Si161": "H162 1.48, H163 1.48, H164 1.48, H165 1.48", "H162": "Si161 1.48", "H163": "Si161 1.48"}, "loewdin_charges_e": {"Si15": 0.15, "H157": -0.06, "Si161": 0.53, "H162": -0.07, "H163": -0.08, "mean of all atoms": 0.04}, "moments_muB": {"cell": 1.0}, "gap_eV": {"r²SCAN+rVV10": 0.14, "HSE06-D3(BJ)": 0.3}, "dipole_e_Å": 0.26}, {"state": "the path's start", "is": "a minimum", "energy_eV": -0.13, "lengths_Å": {"Si161–Si11": 4.12, "Si161–H159": 3.05, "H163–H162": 2.42, "Si161–H162": 1.48, "Si161–H163": 1.48, "Si11–H159": 1.49}}, {"state": "the saddle", "is": "a saddle", "energy_eV": 2.23, "lengths_Å": {"Si161–Si11": 3.92, "Si161–H159": 2.92, "H163–H162": 1.15, "Si161–H162": 1.52, "Si161–H163": 1.64, "Si11–H159": 1.49}, "angles_deg": {"H162–Si161–Si11": 152, "H163–Si161–Si11": 163, "H159–Si11–Si161": 39, "H162–Si161–H159": 170, "H163–Si161–H159": 148, "Si11–H159–Si161": 122, "Si161–H162–H163": 74, "Si161–H163–H162": 63}, "imaginary_wavenumber_per_cm": 1045, "stiff_vibrations_per_cm": [1687, 2123, 2144, 2162, 2206, 2227], "bonded_neighbours_Å": {"Si11": "H159 1.49, P23 2.33, Si27 2.33, Si12 2.39", "H159": "Si11 1.49", "Si161": "H164 1.49, H165 1.49, H162 1.52, H163 1.64", "H162": "Si161 1.52", "H163": "Si161 1.64"}, "loewdin_charges_e": {"Si11": 0.22, "H159": -0.06, "Si161": 0.12, "H162": 0.08, "H163": 0.11, "mean of all atoms": 0.04}, "moments_muB": {"cell": 1.0}, "gap_eV": {"r²SCAN+rVV10": 0.15, "HSE06-D3(BJ)": 0.31}, "dipole_e_Å": 0.31}, {"state": "the path's end", "is": "a minimum", "energy_eV": -0.17, "lengths_Å": {"Si161–Si11": 2.34, "Si161–H159": 1.49, "H163–H162": 0.74, "Si161–H162": 4.4, "Si161–H163": 4.56, "Si11–H159": 3.17}, "stiff_vibrations_per_cm": [2151, 2194, 2213, 2219, 4416], "bonded_neighbours_Å": {"Si11": "P23 2.34, Si27 2.34, Si161 2.34, Si12 2.39", "H159": "Si161 1.49", "Si161": "H164 1.48, H159 1.49, H165 1.49, Si11 2.34", "H162": "H163 0.74", "H163": "H162 0.74"}, "loewdin_charges_e": {"Si11": 0.07, "H159": -0.06, "Si161": 0.4, "H162": 0.03, "H163": 0.04, "mean of all atoms": 0.04}, "moments_muB": {"cell": 1.0}, "gap_eV": {"r²SCAN+rVV10": 0.14, "HSE06-D3(BJ)": 0.3}, "dipole_e_Å": 0.27}, {"state": "the surface after the step", "is": "a minimum", "lengths_Å": {"Si161–Si11": 2.34, "Si161–H159": 1.49, "Si11–H159": 3.17}, "stiff_vibrations_per_cm": [2151, 2195, 2212, 2217], "bonded_neighbours_Å": {"Si11": "P23 2.33, Si27 2.34, Si161 2.34, Si12 2.39", "H159": "Si161 1.49", "Si161": "H164 1.48, H159 1.49, H165 1.49, Si11 2.34"}, "loewdin_charges_e": {"Si11": 0.07, "H159": -0.06, "Si161": 0.4, "mean of all atoms": 0.04}, "moments_muB": {"cell": 1.0}, "gap_eV": {"r²SCAN+rVV10": 0.14, "HSE06-D3(BJ)": 0.3}, "band_edges_from_the_vacuum_eV": {"r²SCAN+rVV10": {"highest_filled": -3.56, "lowest_empty": -3.42}, "HSE06-D3(BJ)": {"highest_filled": -3.52, "lowest_empty": -3.22}}, "dipole_e_Å": 0.27}, {"state": "the leaving gas", "is": "a molecule of H₂", "lengths_Å": {"H163–H162": 0.74}, "stiff_vibrations_per_cm": [4429], "bonded_neighbours_Å": {"H162": "H163 0.74", "H163": "H162 0.74"}, "loewdin_charges_e": {"H162": 0.04, "H163": 0.04, "mean of all atoms": 0.04}, "homo_lumo_gap_eV": {"r²SCAN+rVV10": 10.91, "HSE06-D3(BJ)": 11.49}}]}, "structures": {"about": "Positions in Å of the reacting groups and the atoms that hold them, with the vacuum along +z. The slab is periodic in its plane, so two bonded atoms may be printed a cell apart. The minima and saddles are r²SCAN+rVV10's.", "the path's start": "Si11 8.40 7.68 14.85; Si12 10.79 7.69 14.94; P23 7.84 5.76 13.65; Si27 7.79 9.63 13.72; H159 7.73 7.47 16.17; Si161 9.02 6.32 18.69; H162 9.62 5.71 17.47; H163 9.67 5.75 19.89; H164 9.23 7.78 18.65; H165 7.57 6.02 18.71", "the saddle": "Si11 8.40 7.68 14.85; Si12 10.79 7.69 14.94; P23 7.84 5.76 13.65; Si27 7.79 9.63 13.72; H159 7.73 7.48 16.17; Si161 9.09 6.16 18.39; H162 9.90 5.32 19.37; H163 9.21 5.95 20.02; H164 9.36 7.57 18.75; H165 7.66 5.84 18.67", "the path's end": "Si11 8.39 7.67 14.88; Si12 10.78 7.69 14.94; P23 7.84 5.76 13.64; Si27 7.79 9.62 13.72; H159 7.07 8.63 17.60; Si161 7.34 7.32 16.94; H162 9.62 3.93 18.55; H163 9.13 3.70 19.05; H164 8.19 6.50 17.84; H165 6.05 6.62 16.72"}, "run_times": ["relaxations with the learned potential PET-MAD and D3(BJ) (160 atoms): 26 s on 8 vCPUs (AMD EPYC).", "search for the step's paths with the learned potential PET-MAD and D3(BJ) (165 atoms): 5,188 s on 16 vCPUs (AMD EPYC).", "r²SCAN+rVV10 relaxation in our DFT code, with the learned potential PET-MAD choosing the steps, 5 runs (160 to 165 atoms): 218 to 884 s each on 16 vCPUs (AMD EPYC, Intel Xeon).", "r²SCAN+rVV10 single point in our DFT code, with a search for lower electronic states, 8 runs (160 to 165 atoms): 201 to 349 s each on 16 vCPUs (AMD EPYC).", "r²SCAN+rVV10 relaxation of a molecule in our DFT code, with the learned potential PET-MAD choosing the steps, 2 runs (2 to 5 atoms): 17 to 19 s each on 8 vCPUs (AMD EPYC, Intel Xeon).", "r²SCAN+rVV10 single point of a molecule in our DFT code, with a search for lower electronic states, 2 runs (2 to 5 atoms): 20 to 23 s each on 8 vCPUs (AMD EPYC, Intel Xeon).", "r²SCAN+rVV10 search for saddles and their ends in our DFT code, with the learned potential PET-MAD choosing the steps (165 atoms): 4,941 s on 16 vCPUs (Intel Xeon).", "rev-vdW-DF2 single point of a molecule in our DFT code, with a search for lower electronic states, 2 runs (2 to 5 atoms): 10 to 16 s each on 8 vCPUs (AMD EPYC).", "RPBE single point of a molecule in our DFT code, with a search for lower electronic states, 2 runs (2 to 5 atoms): 6 to 9 s each on 8 vCPUs (AMD EPYC).", "HSE06-D3(BJ) single point of a molecule in our DFT code, with a search for lower electronic states, 2 runs (2 to 5 atoms): 14 to 15 s each on 8 vCPUs (AMD EPYC).", "rev-vdW-DF2 single point in our DFT code, with a search for lower electronic states (160 atoms): 152 s on 16 vCPUs (AMD EPYC).", "RPBE single point in our DFT code, with a search for lower electronic states (160 atoms): 157 s on 16 vCPUs (AMD EPYC).", "HSE06-D3(BJ) single point in our DFT code, with a search for lower electronic states (160 atoms): 24 s on one H100.", "rev-vdW-DF2 single points on 4 structures in our DFT code, with a search for lower electronic states (165 atoms): 836 s on 16 vCPUs (AMD EPYC).", "RPBE single points on 4 structures in our DFT code, with a search for lower electronic states (165 atoms): 588 s on 16 vCPUs (AMD EPYC).", "HSE06-D3(BJ) single points on 4 structures in our DFT code, with a search for lower electronic states (165 atoms): 91 s on one H200.", "r²SCAN+rVV10 force constants by finite differences in our DFT code, 5 runs (160 to 165 atoms): 1,569 to 2,702 s each on 16 vCPUs (AMD EPYC, Intel Xeon).", "r²SCAN+rVV10 force constants by finite differences in our DFT code, 2 runs (2 to 5 atoms): 36 to 48 s each on 8 vCPUs (AMD EPYC)."]}